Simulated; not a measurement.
{"material": "amorphous As₅₀P₉Sb₉S₃₂", "nominal_atomic_percent": {"As": 50.0, "P": 9.0, "S": 32.0, "Sb": 9.0}, "how_its_cells_were_made": "A learned potential (a NEP) cooled 6 melts of about 100 atoms (starting temperature 1200 K) at 0.7 K/ps, under 0.3 GPa, and another, PET-MAD, annealed them. VASP, in r²SCAN+rVV10 without spin, then relaxed each glass's atoms and volume at 0 K. The melts were cooled under a load, which was chosen to bring six trial glasses near their measured densities. So fast a quench leaves more disorder than a real glass has, and the composition may really crystallise or unmix.", "cell": "Number 4 of 6. One cell's values scatter about the glass's.", "atoms_in_the_cell": {"As": 50, "P": 9, "S": 32, "Sb": 9}, "structure": {"method": "A learned potential's quench, last relaxed in r²SCAN+rVV10 by our DFT code.", "cubic_cell_side_angstrom": 13.709, "positions_angstrom": {"As": [[2.95, 3.88, 9.46], [6.25, 3.3, 9.28], [7.9, 9.29, 1.7], [13.7, 3.41, 2.61], [3.23, 5.09, 3.13], [2.3, 4.96, 11.57], [10.83, 12.36, 3.71], [8.92, 2.85, 11.53], [8.3, 13.32, 9.45], [10.18, 2.88, 2.94], [9.37, 13.4, 11.68], [11.88, 1.71, 13.4], [13.01, 1.7, 10.05], [10.16, 1.14, 6.46], [12.1, 0.04, 5.37], [12.9, 3.35, 11.9], [3.19, 12.24, 12.49], [4.39, 1.95, 10.11], [13.52, 1.08, 3.52], [9.18, 9.71, 13.31], [13.22, 4.7, 8.27], [5.64, 5.29, 5.78], [5.68, 10.06, 0.78], [10.81, 4.4, 11.0], [11.35, 3.22, 8.9], [4.23, 6.55, 11.72], [1.46, 0.29, 11.99], [8.42, 2.09, 9.21], [4.85, 6.69, 9.25], [1.0, 2.73, 8.52], [5.74, 9.36, 12.13], [0.73, 6.68, 10.64], [11.72, 3.65, 1.18], [11.51, 12.19, 11.57], [2.12, 1.34, 4.37], [7.42, 7.05, 0.72], [0.29, 0.6, 0.51], [10.49, 13.17, 8.23], [10.33, 11.03, 6.93], [3.19, 8.58, 9.17], [2.46, 8.3, 11.51], [4.22, 7.29, 6.33], [2.35, 3.85, 5.18], [13.64, 11.98, 8.88], [2.71, 9.07, 2.21], [7.16, 4.58, 11.2], [1.68, 6.8, 8.32], [2.86, 7.35, 4.17], [7.92, 11.81, 12.95], [7.82, 8.0, 12.15]], "P": [[12.1, 10.35, 4.0], [11.26, 5.68, 5.78], [8.43, 0.01, 5.29], [4.85, 0.25, 1.56], [1.73, 0.38, 6.49], [9.03, 11.65, 5.02], [5.9, 8.99, 5.74], [0.92, 11.69, 11.96], [1.76, 10.99, 9.97]], "S": [[6.76, 0.2, 6.46], [5.96, 4.09, 13.04], [4.41, 8.17, 1.03], [6.66, 11.19, 11.21], [12.84, 4.35, 6.01], [12.77, 9.91, 9.09], [3.61, 13.66, 7.25], [6.42, 13.09, 2.65], [3.18, 12.91, 1.7], [11.6, 9.32, 2.27], [5.52, 9.63, 3.91], [3.53, 12.11, 10.18], [7.74, 8.0, 5.73], [1.39, 2.56, 1.07], [11.47, 12.03, 0.08], [11.36, 6.2, 3.78], [2.72, 10.42, 6.17], [5.63, 0.39, 13.3], [11.61, 7.37, 6.96], [5.93, 10.61, 7.03], [4.78, 2.16, 2.25], [1.12, 7.99, 1.23], [6.42, 8.35, 9.19], [0.72, 7.12, 4.68], [0.28, 11.23, 3.58], [9.49, 4.96, 6.3], [12.66, 8.62, 12.64], [4.32, 3.51, 6.21], [8.65, 1.99, 1.54], [5.43, 5.22, 3.52], [9.48, 6.08, 0.8], [8.93, 10.19, 8.49]], "Sb": [[4.25, 2.4, 12.73], [4.6, 12.07, 5.49], [9.1, 5.35, 3.13], [11.06, 9.54, 11.05], [7.12, 1.62, 3.45], [13.29, 10.24, 0.66], [0.71, 11.76, 6.08], [0.19, 8.44, 6.75], [8.52, 7.75, 8.12]]}}, "density": {"method": "The volume that VASP's r²SCAN+rVV10 gave after the learned potential's quench.", "known_error": "It was about 4% under the measured density in 32 chalcogenide glasses and films.", "g_per_cm3": 3.96}, "thermal_conductivity": {"method": "Calculated by the harmonic theory of Allen and Feldman, in r²SCAN+rVV10 without spin, by our plane-wave PAW DFT code. That relaxed the cell's atoms again at its volume, to 0.003 eV/Å, and found its force constants by perturbation theory, at 300 eV and Γ. They were interpolated to 4×4×4 wavevectors. The long-ranged forces of the Born charges are left out in this cell, where the filled and empty levels at that k-point, which may be a defect's, lie within 0.5 eV, and the levels there are smeared by 0.05 eV. A mode's diffusivity sums its couplings to the others by the heat flux, and we gave that sum's delta function a Gaussian's standard deviation of 0.54 meV, which is four spacings of the lower half of the modes. The modes have Bose–Einstein statistics, and the structure is frozen at every temperature. Anharmonicity, the long free paths of sound waves, any electrons' heat and a film's interfaces are left out.", "known_error": "It usually reads low, and it failed its check on changes. For about 35 chalcogenide glasses and films at room temperature, it gave a median of about 0.75 of the measured value, and 0.6 to 1.15 for eight in ten. Most bulk selenides read about 0.7, as did Ge₂Sb₂Te₅, the best-measured film, while one laboratory's films and two Te-rich glasses mostly read high. It followed the changes among bulk Ge–Ga–Se glasses, but among like tellurides it did worse than assuming none. Other temperatures are unchecked, and many such glasses soften or crystallise below 600 K.", "at_300_k_w_per_m_k": 0.175, "along_x_y_and_z_at_300_k_w_per_m_k": [0.207, 0.143, 0.176], "by_temperature_w_per_m_k": {"100 K": 0.156, "150 K": 0.167, "200 K": 0.172, "250 K": 0.174, "300 K": 0.175, "400 K": 0.177, "500 K": 0.177, "600 K": 0.178}}, "run_times": ["r²SCAN+rVV10 relaxation, perturbation theory and Allen–Feldman sums in our DFT code (100 atoms): 569 s on 16 vCPUs (AMD EPYC)."]}